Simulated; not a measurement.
{"formula": "C14H16F2O2", "space_group": "P-1", "property": "Bader charges", "method": {"name": "r²SCAN+rVV10, with Bader's analysis of the density", "program": "our DFT code", "known_error": "In our tests on over 100 crystals, our DFT code's and VASP's mean charges of an element differed by 0.01 e in the median, and by about 0.3 e at most, in perchlorates, where our DFT code's match a calculation with all the electrons."}, "notes": ["Sites are numbered by element in the order of the structure's list, and are given only where an element's atoms differ by 0.05 e or more.", "A Bader charge is not an oxidation state: in a salt it's usually smaller, and in an alloy it also counts how the atoms share the space.", "Our own script averages the atoms' charges, and gives any maximum of the density on a bond between two like atoms of a non-metal or metalloid to those atoms.", "The remaining notes are on the crystal's structure and ground state.", "In a crystal of molecules, the gap in r²SCAN+rVV10 was typically 35 to 45% narrower than by G₀W₀ in our tests."], "values": {"mean_charges_e": {"C": 0.16, "H": 0.09, "O": -1.15, "F": -0.68}, "charges_of_unlike_sites_e": {"C1": -0.06, "C2": -0.05, "C3": -0.04, "C4": -0.03, "C5": 0.48, "C6": 0.57, "C7": -0.06, "C8": -0.05, "C9": -0.05, "C10": 1.1, "C11": -0.02, "C12": -0.07, "C13": 0.5, "C14": 0.06, "H1": 0.04, "H2": 0.05, "H3": 0.05, "H4": 0.08, "H5": 0.08, "H6": 0.05, "H7": 0.08, "H8": 0.03, "H9": 0.06, "H10": 0.02, "H11": 0.04, "H12": 0.62, "H13": 0.05, "H14": 0.06, "H15": 0.05, "H16": 0.03, "O1": -1.18, "O2": -1.12}, "mean_basin_volumes_Å3": {"C": 9.2, "H": 6.2, "O": 14.1, "F": 15.6}}, "structure": {"cell": {"a": 6.243, "b": 8.544, "c": 12.369, "alpha": 67.03, "beta": 79.58, "gamma": 76.34}, "sites": [["C", "2i", 0.012, 0.0356, 0.1887], ["C", "2i", 0.0262, 0.891, 0.2924], ["C", "2i", 0.1343, 0.2127, 0.6711], ["C", "2i", 0.1619, 0.9226, 0.8803], ["C", "2i", 0.1656, 0.7706, -0.0057], ["C", "2i", 0.2634, 0.4738, 0.2058], ["C", "2i", 0.2795, 0.623, 0.761], ["C", "2i", 0.3092, 0.1703, 0.7389], ["C", "2i", 0.3229, 1.0265, 0.8435], ["C", "2i", 0.3357, 0.3686, 0.3292], ["C", "2i", 0.3475, 0.8023, 0.5468], ["C", "2i", 0.3477, 0.4728, 0.8451], ["C", "2i", 0.4138, 0.6079, 0.1423], ["C", "2i", 0.43, 0.7326, 0.6689], ["H", "2i", 0.0769, 0.6771, 0.9899], ["H", "2i", 0.0822, 0.8138, 0.0666], ["H", "2i", 0.0918, 0.5385, 0.2175], ["H", "2i", 0.1337, 0.1191, 0.1624], ["H", "2i", 0.1245, 0.3246, 0.5899], ["H", "2i", 0.1611, 0.8607, 0.3456], ["H", "2i", 0.1037, 0.6734, 0.756], ["H", "2i", 0.1856, 0.8854, 0.5477], ["H", "2i", 0.2289, 0.4001, 0.9085], ["H", "2i", 0.331, 0.6962, 0.5223], ["H", "2i", 0.3642, 0.7092, 0.1807], ["H", "2i", 0.4039, 0.3584, 0.0929], ["H", "2i", 0.435, 0.2505, 0.7096], ["H", "2i", 0.435, 0.8425, 0.6929], ["H", "2i", 0.4598, 0.9933, 0.8961], ["H", "2i", 0.4611, 0.8777, 0.4799], ["O", "2i", 0.2669, 0.364, 0.1452], ["O", "2i", 0.388, 0.6889, 0.019], ["F", "2i", 0.1893, 0.2596, 0.3918], ["F", "2i", 0.3119, 0.4833, 0.3866]], "relaxed_in": "r²SCAN+rVV10", "starting_structure": "a measured one from the Crystallography Open Database"}, "ground_state": {"method": "r²SCAN+rVV10", "program": "our DFT code", "energy_above_hull_meV_per_atom": 203, "magnetic_order": "none"}, "notes_on_the_results": {"notes": ["The basins leave out 2% of the cell, where the density is under 0.001 electrons per bohr³.", "The remaining notes are on the crystal's structure and ground state.", "Its volume ends 6% smaller than in the measured structure from which it began. The calculation leaves out thermal and zero-point expansion."]}, "run_times": {"this_property": ["Our DFT code, r²SCAN+rVV10 single point with Bader charges (68 atoms, 72 k-points): 59 s on 16 vCPUs (Intel Xeon)."]}}